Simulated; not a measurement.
{"film": "amorphous MgAl₂O₄", "guest": "Ni", "charge": "+1", "method": "Plane-wave PAW DFT in our DFT code, at Γ, in fixed periodic cells with one added atom of the guest. Many starts were proposed by a learned potential, and r²SCAN found every structure here, with a cutoff of 330 eV, coarse grids and a held total spin. Energies are single points at those structures, with a free spin and the program's search for lower electronic states, in r²SCAN, r²SCAN+rVV10 and PBEsol at 570 eV, and in HSE06 and DD-PBE0 at 510 eV. (The cutoffs are smooth, and the program's warnings quote their upper ends, 10% higher.) Another method may prefer another site, spin or path than r²SCAN's. DD-PBE0 is PBE0 with 1/ε∞ of exact exchange, here 0.36. A full shell with a wide gap was tested for a magnetic state only in r²SCAN. There is no spin–orbit coupling, and no thermal or zero-point term. A cell's highest filled and lowest empty Kohn–Sham levels are given where they lie at the guest, shifted for its images, which can put them outside the gap.", "cells": "The film is modelled by 6 periodic cells, with no surface, which were chosen from 8 for a low energy and a wide gap. First the learned potential PET-MAD-S 1.6 quenched them from the melt at a median rate of about 60 K/ps, with springs to keep hot anions from pairing. r²SCAN, in an earlier build of our DFT code, then aged each by keeping whichever of over 100 local disturbances lowered it, and r²SCAN+rVV10 relaxed it to zero stress. This record uses 2 of them.", "check_against_measurements": "This film and charge haven't been checked. In the method's main check, which it missed, singly charged ions' barriers in SiO₂ and As₂Se₃ were about a quarter too low. Six looser comparisons were from 56% too low to 31% too high, and four disputed or doubtful measurements were missed by factors of 2 to 9.", "known_errors": "Cells' barriers scatter by a median 21% of their mean. A missed chain leaves a barrier too high, and a missed site too low. Searched twice as hard from another seed, 11 barriers under 2.8 eV moved by a mean of 7% (37% at worst). Higher ones are usually too high: 11 moved by a mean of 12% (39% at worst), mostly downwards. The RPA, at r²SCAN's structures, differed from 113 full shells' barriers by a mean of 4%, and VASP's r²SCAN from 14 barriers by 1%. In cells four times as large, 9 barriers at charge +1 moved by a mean of 1.4%, and 3 other saddles weren't found again. Real films have rarer and deeper traps, and other defects, than a few small cells do.", "film_alone": {"atoms_in_a_cell": {"Al": 30, "Mg": 15, "O": 60}, "density_g_per_cm3": 3.11, "r²SCAN_permittivity_at_Γ_as_a_median_of_three_cells": {"static": 8.49, "optical": 2.79}, "gap_at_Γ_eV": {"r²SCAN": 4.29, "r²SCAN+rVV10": 4.22, "PBEsol": 3.54, "HSE06": 5.33, "DD-PBE0": 7.17}}, "definitions": "A cell's barrier is the highest top on the lowest chain of hops found that takes the guest from its lowest site to a site at least 10 Å away, and counts from the lowest site. The search, in r²SCAN, pulled the guest from the low sites in many directions, ran elastic bands between some of them, converged the saddles that mattered, and relaxed to both sides of each. The other methods were run only at the first site and r²SCAN's one or two highest tops, so they can miss their own highest. It's that atom's own barrier, with no field and no other defect. The charge is the whole cell's, and the barrier has no correction for its images. The film's strain energy is that of its atoms as they stand, with the guest taken away, over the untouched film. Its lasting change compares the last site with the first, each emptied and relaxed. Two of the film's atoms count as bonded up to 0.33 Å over their covalent radii's sum, unless both are Si, Ge, B or P and they share two or more N, O or C neighbours. A bond is listed as broken or made only if their distance also changes by over 0.5 Å, and a metal's contacts with metals, Si or Ge aren't listed.", "this_charge's_mean_energy_over_the_stablest_at_mid-gap_eV": {"r²SCAN": 0.0, "HSE06": 0.0}, "mean_barrier_eV": {"r²SCAN": 1.74, "r²SCAN+rVV10": 1.77, "PBEsol": 1.66, "HSE06": 1.67, "DD-PBE0": 1.64}, "methods_spread_percent_of_r²SCAN's": 7, "methods_agree_on_the_cells'_order": true, "rates": {"about": "log₁₀ of the rate a second of such a move, from each method's mean barrier, with an assumed prefactor of 10¹³ a second, no field, and the film and the charge unchanged. An error of 0.2 eV is 1.5 powers of ten at 400 °C.", "100 °C": {"r²SCAN": -10.5, "r²SCAN+rVV10": -10.9, "PBEsol": -9.4, "HSE06": -9.6, "DD-PBE0": -9.1, "r²SCAN's_slowest_and_fastest_cells": [-14.9, -6.2]}, "400 °C": {"r²SCAN": 0.0, "r²SCAN+rVV10": -0.3, "PBEsol": 0.6, "HSE06": 0.5, "DD-PBE0": 0.7, "r²SCAN's_slowest_and_fastest_cells": [-2.5, 2.3]}}, "by_cell": {"cell 1": {"search": "274 pulls and 11 bands met 94 sites and 19 converged saddles, in 7,657 force calls, of which the last 3,690 gained little or nothing.", "barrier_eV": {"r²SCAN": 2.07, "r²SCAN+rVV10": 2.1, "PBEsol": 2.11, "HSE06": 1.89, "DD-PBE0": 1.82}, "r²SCAN": {"lowest_site": {"film's_bonds_changed": "none", "neighbours_Å": "O 1.91, O 1.93, O 2.07", "guest's_Bader_charge_e": 0.62, "cell's_moment_μB": 1.0, "guest's_Hirshfeld_moment_μB": 0.94, "highest_filled_level": {"over_the_film's_valence_edge_eV": 1.54, "share_on_the_guest": 0.87}, "lowest_empty_level": {"over_the_film's_valence_edge_eV": 3.45, "share_on_the_guest": 0.64}, "film's_strain_energy_eV": 0.7, "atoms_within_3.6_Å_of_the_guest_xyz": "O 0.20 1.78 -0.68; O -1.15 -1.32 0.81; O 1.76 -0.91 0.59; Al 2.04 -1.14 -1.26; Al -1.50 -0.27 2.24; Mg 0.57 -2.20 1.58; Mg -0.44 2.69 0.98; O -1.46 1.47 2.12; Al -1.16 2.01 -1.86; Al 1.95 2.05 -0.95; O 2.53 0.60 -1.65; O -2.19 -1.25 -1.82; O -2.62 1.57 -0.75; O 1.72 0.92 2.58; Al -2.35 -2.26 -0.14; O -0.06 -0.91 3.17; O 1.31 -2.91 -1.17; Al 2.77 -0.36 1.97; O 1.39 -1.24 -2.97; Al -3.29 0.03 -1.30"}, "highest_top": {"distance_from_the_lowest_site_Å": 5.0, "film's_bonds_changed_since_then": {"broken": {"Mg–O": 3}, "made": {"Mg–O": 3}}, "neighbours_Å": "O 2.07, O 2.09, O 2.10, O 2.32, Mg 2.36, Al 2.64", "guest's_Bader_charge_e": 0.62, "cell's_moment_μB": 1.0, "guest's_Hirshfeld_moment_μB": 0.94, "highest_filled_level": {"over_the_film's_valence_edge_eV": 1.95, "share_on_the_guest": 0.88}, "lowest_empty_level": {"over_the_film's_valence_edge_eV": 3.66, "share_on_the_guest": 0.8}, "film's_strain_energy_eV": 2.07, "atoms_within_3.6_Å_of_the_guest_xyz": "O -1.12 -1.46 0.96; O -0.93 1.09 -1.52; O 0.57 0.74 1.89; O 1.96 0.23 -1.21; Mg 0.49 2.15 -0.84; Al 1.46 -1.40 -1.69; Mg 0.25 -1.09 2.41; O 0.98 -2.66 -0.46; Al -0.68 -2.87 -0.04; O -0.11 -1.48 -2.57; O -0.97 2.76 0.60; Al -0.61 2.01 2.15; Al -0.88 0.10 -2.96; O -3.03 1.02 0.14; Al -2.23 2.51 -0.73; O 1.75 3.13 0.14"}, "hops": [{"top_eV": 1.27, "neighbours_at_the_top_Å": "O 1.78, O 1.87, O 2.46, Mg 2.53", "next_site_eV": 0.83, "neighbours_there_Å": "O 1.82, O 1.97, O 1.98, Mg 2.61", "guest_moves_Å": 3.5, "film's_largest_move_Å": 1.1, "lesser_sites_passed": 8}, {"top_eV": 2.07, "neighbours_at_the_top_Å": "O 2.07, O 2.09, O 2.10, O 2.32, Mg 2.36, Al 2.64", "next_site_eV": 0.22, "neighbours_there_Å": "O 1.93, O 1.95, O 2.05, O 2.49, Mg 2.58", "guest_moves_Å": 3.4, "film's_largest_move_Å": 1.0}, {"top_eV": 1.98, "neighbours_at_the_top_Å": "O 1.90, O 1.94, O 1.98, Al 2.31, O 2.32, Al 2.35, O 2.40", "next_site_eV": 0.0, "neighbours_there_Å": "O 1.91, O 1.93, O 2.07", "guest_moves_Å": 4.5, "film's_largest_move_Å": 0.8, "lesser_sites_passed": 1}], "film's_bonds_changed_at_the_end": "none", "lasting_change_in_the_film_eV": 0.0}}, "cell 2": {"search": "223 pulls and 11 bands met 48 sites and 14 converged saddles, in 4,190 force calls, of which the last 3,642 gained little or nothing.", "barrier_eV": {"r²SCAN": 1.42, "r²SCAN+rVV10": 1.44, "PBEsol": 1.2, "HSE06": 1.46, "DD-PBE0": 1.47}, "r²SCAN": {"lowest_site": {"film's_bonds_changed": "none", "neighbours_Å": "O 2.09, O 2.12, O 2.15, O 2.29", "guest's_Bader_charge_e": 0.69, "cell's_moment_μB": 1.0, "guest's_Hirshfeld_moment_μB": 0.96, "highest_filled_level": {"over_the_film's_valence_edge_eV": 2.18, "share_on_the_guest": 0.89}, "film's_strain_energy_eV": 0.91, "atoms_within_3.6_Å_of_the_guest_xyz": "O 1.88 0.91 -0.04; O 0.32 -0.01 2.09; O -2.14 0.18 -0.07; O -0.50 -0.56 -2.17; Al -1.96 0.35 -1.82; Al 1.38 2.63 0.00; Mg 2.33 0.42 1.91; O 0.05 2.87 1.15; Al -0.17 1.78 2.58; Mg -2.62 -1.77 0.19; Al -2.67 1.61 0.87; Al -0.79 -1.14 2.94; O -1.90 1.30 2.38; Al 2.86 0.65 -1.55; O 2.10 -0.46 -2.58; O -1.88 -2.18 1.95; O 0.90 2.95 -1.65; O -1.91 2.06 -2.09; Al -0.69 -2.33 -2.54"}, "highest_top": {"distance_from_the_lowest_site_Å": 8.3, "film's_bonds_changed_since_then": {"broken": {"Mg–O": 2}, "made": {"Mg–O": 2}}, "neighbours_Å": "O 1.77, O 1.80, Mg 2.43, O 2.45", "guest's_Bader_charge_e": 0.54, "cell's_moment_μB": 1.0, "guest's_Hirshfeld_moment_μB": 0.91, "highest_filled_level": {"over_the_film's_valence_edge_eV": 1.29, "share_on_the_guest": 0.8}, "lowest_empty_level": {"over_the_film's_valence_edge_eV": 3.05, "share_on_the_guest": 0.84}, "film's_strain_energy_eV": 2.3, "atoms_within_3.6_Å_of_the_guest_xyz": "O 0.80 -1.00 1.22; O -0.54 1.42 -0.97; Al 0.31 2.40 0.19; Mg -0.80 -1.51 -1.73; O 1.06 -0.94 -2.00; Al 1.94 0.33 1.63; O 1.91 1.82 0.77; O -2.15 -1.88 -0.35; Al -1.90 1.39 -2.09; O -0.55 2.66 1.71; Al 0.26 -1.34 2.92; Al -1.62 -2.75 1.10; O 1.00 0.41 3.22; O -3.18 0.96 -0.78; O -2.02 -0.37 -2.73; Al 2.07 0.16 -2.87"}, "hops": [{"top_eV": 1.04, "neighbours_at_the_top_Å": "O 2.05, O 2.13, O 2.44", "next_site_eV": 0.63, "neighbours_there_Å": "O 2.06, O 2.10, O 2.15, O 2.21, Al 2.46, Mg 2.56", "guest_moves_Å": 2.8, "film's_largest_move_Å": 0.3, "lesser_sites_passed": 1}, {"top_eV": 1.12, "neighbours_at_the_top_Å": "O 1.87, O 1.92, Al 2.68", "next_site_eV": 0.54, "neighbours_there_Å": "O 1.92, O 1.98, O 2.06, Mg 2.62", "guest_moves_Å": 2.3, "film's_largest_move_Å": 0.4, "lesser_sites_passed": 1}, {"top_eV": 1.37, "neighbours_at_the_top_Å": "O 1.93, O 2.02, O 2.02, Al 2.36, Mg 2.50", "next_site_eV": 0.15, "neighbours_there_Å": "O 1.91, O 1.96, O 2.04, O 2.26", "guest_moves_Å": 3.8, "film's_largest_move_Å": 0.4, "lesser_sites_passed": 2}, {"top_eV": 1.42, "neighbours_at_the_top_Å": "O 1.77, O 1.80, Mg 2.43, O 2.45", "next_site_eV": 0.17, "neighbours_there_Å": "O 1.95, O 1.96, O 2.10", "guest_moves_Å": 5.2, "film's_largest_move_Å": 0.5, "lesser_sites_passed": 2}], "film's_bonds_changed_at_the_end": "none", "lasting_change_in_the_film_eV": 0.0}}}, "run_times": ["further relaxations at one charge, in r²SCAN at the searches' cutoff, in our DFT code, 2 runs (106 atoms): 84 to 105 s each on one H100.", "a stretch of the search for hops, in r²SCAN at the searches' cutoff, in our DFT code, 2 runs (106 atoms): 1,019 to 1,648 s each on one H100.", "single points in r²SCAN, with the search for lower states, in our DFT code, 6 runs (105 to 106 atoms): 37 to 419 s each on 8 vCPUs (AMD EPYC 9755, Intel Xeon 6975P-C).", "single points in r²SCAN, then r²SCAN+rVV10, then PBEsol, with the search for lower states, in our DFT code, 6 runs (106 atoms): 121 to 222 s each on 8 vCPUs (AMD EPYC 9755, Intel Xeon Platinum 8488C).", "single points in HSE06, then DD-PBE0, with the search for lower states, in our DFT code, 6 runs (106 atoms): 24 to 47 s each on one H100.", "relaxations of the film with the guest taken out, in r²SCAN at the searches' cutoff, in our DFT code, 2 runs (105 atoms): 110 to 141 s each on 4 vCPUs (AMD EPYC 9755)."]}